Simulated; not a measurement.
{"formula": "Rb2PdAuO4", "space_group": "Amm2", "property": "effective masses", "method": {"name": "r²SCAN without spin–orbit coupling or phonons, as the bare bands' conductivity masses, averaged over each edge's carriers at 300 K", "program": "The DFT code and BoltzTraP2 26.3.1"}, "notes": ["A carrier's mass is the harmonic mean over directions.", "The distance to the next band is the least at one k-point, among the states within 0.1 eV of the edge.", "A density-of-states mass is that of one band with both spins which would hold as many carriers.", "Spin–orbit coupling on its heavy atoms can change the masses markedly.", "The moments are held in their order, which a real crystal may have lost at 300 K. Another order, even of nearly the same energy, can halve or double a heavy mass.", "Values are capped at 50 mₑ. A heavier mass is only rough, and the interpolation's noise can make it far too light.", "The remaining notes are on the crystal's structure and ground state.", "r²SCAN can choose the wrong magnetic order, or give one to a crystal that really has none."], "caution": "Some of these results are doubtful; see the notes after them.", "structure": {"cell": {"a": 5.971, "b": 4.704, "c": 12.222}, "sites": [["Rb", "2a", 0, 0, 0], ["Rb", "2b", 0.5, 0, 0.3965], ["Pd", "2a", 0, 0, 0.7003], ["Au", "2b", 0.5, 0, 0.6955], ["O", "4c", 0.2444, 0, 0.5907], ["O", "4c", 0.254, 0, 0.8052]], "relaxed_in": "r²SCAN", "starting_structure": "a calculated one from the Open Quantum Materials Database"}, "values": {"electron_mass_mₑ": 5.9, "electron_masses_by_direction_mₑ": {"along a": 2.1, "along b": 29, "along c": "over 50"}, "electron_density_of_states_mass_mₑ": 12, "effective_density_of_conduction_states_at_300_K_per_cm3": 9.8e+20, "distance_to_the_next_conduction_band_of_its_spin_eV": 0.02, "distance_to_the_conduction_bottom_of_the_other_spin_eV": 1.68, "hole_mass_mₑ": 1.5, "hole_masses_by_direction_mₑ": {"along a": 0.53, "along b": 13, "along c": 26}, "hole_density_of_states_mass_mₑ": 2.5, "effective_density_of_valence_states_at_300_K_per_cm3": 9.9e+19, "distance_to_the_next_valence_band_of_its_spin_eV": 0.03, "distance_to_the_valence_top_of_the_other_spin_eV": 0.23}, "ground_state": {"method": "r²SCAN", "program": "dft", "energy_above_hull_meV_per_atom": 37, "magnetic_order": "ferromagnetic", "kind_of_order_is_decided_in_this_method": false}, "notes_on_the_results": {"notes": ["Electrons: 2.15 mₑ along a, 29.2 along b and 180 along c, with a harmonic mean of 5.93. Their density-of-states mass, that of one band with both spins which would hold as many carriers as all their valleys do, is 11.5 mₑ. At the edge's own wavevector, the next band of its spin lies 0.09 eV higher. Among the states within 0.1 eV of the edge, that vertical distance falls to about 0.02 eV. The other spin's edge lies about 1.68 eV higher.", "The gap of these bands, 0.15 eV, is well under HSE06's, 1.22, but HSE06 can overstate the gaps of such compounds, so either may be the nearer.", "The real crystal may be a metal, without these band edges.", "The magnetic cell is twice as large as the crystal's primitive cell. That folds the bands, so the next band can be the same one, brought from another wavevector.", "The remaining notes are on the crystal's structure and ground state.", "The magnetic order is undecided, since an order that lay near or below parallel spins in rougher runs has no final run on this structure.", "A distortion to a lower symmetry shifts atoms by up to 0.05 Å, which is averaged out in the structure that is given.", "Without a U, the gap in r²SCAN of a compound with moments on an open d shell can be several times too narrow."], "on_the_method": {"known_error": "We have no test on magnets or on bands as narrow as its electrons', whose masses depend strongly on the functional, and whose real carriers often hop as small polarons."}}, "run_times": {"this_property": ["r²SCAN single point with band energies, 6 runs (16 atoms, 108 k-points, spin-polarised): from 34 s (bands at 40 k-points) to 2.8 min (bands at 253 k-points) on 16 vCPUs (Intel Xeon), summing to 11 min.", "BoltzTraP2, band interpolation and Boltzmann transport (16 atoms, 6 bands, 627 irreducible k-points): 14 s on 4 vCPUs (Intel Xeon).", "Together these used 3.0 vCPU-hours."]}}